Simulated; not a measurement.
{"title": "Cu dissolved in RhSi", "series": ["Cu in silicides, between the sites", "Cu in silicides, on a metal's site", "Cu in silicides, on a non-metal's site", "Guests in RhSi, between the sites", "Guests in RhSi, on the Rh site", "Guests in RhSi, on the Si site"], "method": "Plane-wave PAW DFT in our DFT code, in a neutral periodic cell of the ideal crystal, of fixed size, at 0 K, with no zero-point energy or spin–orbit coupling. The learned potential PET-OMat-S 1.0 proposed starting structures, and gives none of the values. r²SCAN relaxed them with quicker settings: a 2×2×2 k-mesh, a smearing of 0.2 eV, coarser grids, larger cores for a host's late metals, and plane waves that fade out around 390 eV. r²SCAN's energies are single points at those structures, on a 6×6×5 mesh (interpolated from a coarser one) with that cutoff at 450 eV and a search for lower electronic and magnetic states, and are extrapolated from a smearing of 0.1 eV to none. PBEsol, RPBE and optB86b-vdW gave single points on the coarse mesh, with spin only where r²SCAN has moments and with those structures stretched to each one's own lattice, and take r²SCAN's correction for the mesh.", "definitions": "A solution energy is that of putting one guest atom in the crystal, and is positive where that costs energy. The guest comes from face-centred cubic Cu. A removed host atom goes to a reservoir at either of two limits. Each is where the host meets that pure element (face-centred cubic Rh; diamond-cubic Si) or, if that comes first, where the other element's vacancies cost nothing. Each method has its own limits, which are named as in r²SCAN. These are outer bounds, which ignore antisites, the host's other compounds and any that the guest would form. A relaxation volume is by how much the defect would swell the crystal at a fixed shape (which the bulk modulus also assumes), from the cell's pressure. The strain energy is roughly what that swelling would take off the solution energy, and hasn't been taken off. A route's highest saddle includes the making of any vacancy, and so is its activation energy in equilibrium, along its easiest direction. Routes and sites that aren't listed aren't compared, and may be lower.", "known_errors": "These solution energies haven't been checked against measurements. Interstitials' barriers in compounds haven't been checked against measurements. In compounds, activation energies were on average 51% off the measured ones, and 9 of 10 were too high. That misses our mark for the values. In tests, a final mesh 1.6 times as dense moved 9 solution energies by 0.03 eV on average (0.9% of their size, and 0.06 eV at most). Cells of twice the size moved 15 solution energies by 0.05 eV on average (1.4% of their size, and 0.19 eV at most). VASP in our DFT code's place moved 9 solution energies by 0.01 eV on average (0.3% of their size, and 0.03 eV at most).", "doubts": ["Some of these results are doubtful; see the notes after them."], "host": {"name": "RhSi", "structure": "MnP type", "space_group": "Pnma (62)", "r²SCAN lattice constants, Å": [5.545, 3.092, 6.376], "r²SCAN bulk modulus, GPa": 218, "supercell": "96 sites, at least 11.26 Å from their images", "formation energy, eV per atom": {"r²SCAN": -0.85, "PBEsol": -0.88, "RPBE": -0.79, "optB86b-vdW": -0.78}, "r²SCAN mean Bader charges, e": {"Rh": -0.81, "Si": 0.81}, "r²SCAN chemical potentials, in eV from the pure elements'": {"Rh-rich": {"Rh": 0.0, "Si": -1.69}, "Si-rich": {"Rh": -1.69, "Si": 0.0}}}, "sites": {"on the Rh site": {"solution energy, eV": {"against pure Rh": {"r²SCAN": 1.66, "PBEsol": 1.64, "RPBE": 1.55, "optB86b-vdW": 1.54}, "Rh-rich": {"r²SCAN": 1.66, "PBEsol": 1.64, "RPBE": 1.55, "optB86b-vdW": 1.54}, "Si-rich": {"r²SCAN": -0.03, "PBEsol": -0.13, "RPBE": -0.03, "optB86b-vdW": -0.03}}, "agreement": "r²SCAN, PBEsol, RPBE and optB86b-vdW put its value against pure Rh from 1.54 to 1.66 eV, a spread of 7% of r²SCAN's value.", "in r²SCAN": {"guest's nearest atoms' distances, Å": {"Si": [2.43, 2.47, 2.47, 2.52, 2.52, 2.56], "Rh": [2.75, 2.77, 2.91, 2.91, 3.13, 3.13]}, "guest's Bader charge, e": 0.0, "guest's Bader volume, Å³": 11.9, "guest's moment, μB": 0.0, "relaxation volume, Å³": -0.5, "those distances in the perfect crystal, Å": {"Si": [2.41, 2.41, 2.42, 2.47, 2.51, 2.51], "Rh": [2.84, 2.84, 3.01, 3.01, 3.09, 3.09]}, "guest's distance from the site, Å": 0.05, "largest move of a host atom, Å": 0.1, "strain energy of the fixed cell, eV": 0.0, "atoms around the guest (x y z from it, Å)": "Si -1.79 0.00 -1.63; Si -1.05 1.58 1.58; Si -1.05 -1.58 1.58; Si 1.75 1.59 -0.88; Si 1.75 -1.60 -0.87; Si 1.01 0.00 2.35; Rh 2.67 0.00 0.63; Rh -2.69 0.00 0.66; Rh -0.03 1.52 -2.48; Rh -0.03 -1.52 -2.48; Rh -0.01 3.13 0.06; Rh -0.01 -3.13 0.06"}}, "on the Si site": {"solution energy, eV": {"against pure Si": {"r²SCAN": 2.5, "PBEsol": 2.56, "RPBE": 2.33, "optB86b-vdW": 2.38}, "Rh-rich": {"r²SCAN": 0.81, "PBEsol": 0.79, "RPBE": 0.75, "optB86b-vdW": 0.81}, "Si-rich": {"r²SCAN": 2.5, "PBEsol": 2.56, "RPBE": 2.33, "optB86b-vdW": 2.38}}, "agreement": "r²SCAN, PBEsol, RPBE and optB86b-vdW put its value against pure Si from 2.33 to 2.56 eV, a spread of 9% of r²SCAN's value.", "in r²SCAN": {"guest's nearest atoms' distances, Å": {"Si": [2.5, 2.5, 3.02, 3.02], "Rh": [2.52, 2.54, 2.54, 2.55, 2.64, 2.64]}, "guest's Bader charge, e": 0.08, "guest's Bader volume, Å³": 11.6, "guest's moment, μB": 0.0, "relaxation volume, Å³": 0.3, "those distances in the perfect crystal, Å": {"Rh": [2.41, 2.41, 2.42, 2.47, 2.51, 2.51], "Si": [2.66, 2.66, 3.09, 3.09]}, "guest's distance from the site, Å": 0.08, "largest move of a host atom, Å": 0.15, "strain energy of the fixed cell, eV": 0.0, "atoms around the guest (x y z from it, Å)": "Si -1.94 1.45 -0.63; Si -1.94 -1.45 -0.63; Rh 1.88 0.00 -1.67; Rh -1.03 1.60 1.68; Rh -1.03 -1.60 1.68; Rh -0.98 0.00 -2.35; Rh 1.80 1.64 1.03; Rh 1.80 -1.64 1.03; Si 0.06 3.02 0.06; Si 0.06 -3.02 0.06"}}, "added, as an interstitial": {"solution energy, eV": {"r²SCAN": 1.94, "PBEsol": 2.0, "RPBE": 1.94, "optB86b-vdW": 1.91}, "agreement": "r²SCAN, PBEsol, RPBE and optB86b-vdW put it from 1.91 to 2.00 eV, a spread of 5% of r²SCAN's value.", "in r²SCAN": {"form": "The guest lies off the sites, 1.84 Å from the nearest.", "guest's nearest atoms' distances, Å": {"Si": [2.14, 2.14, 2.26, 2.31], "Rh": [2.47, 2.47, 2.5, 2.5, 2.56, 2.72]}, "guest's Bader charge, e": -0.51, "guest's Bader volume, Å³": 10.3, "guest's moment, μB": 0.0, "relaxation volume, Å³": 13.0, "atoms around the guest (x y z from it, Å)": "Si 0.09 1.82 -1.12; Si 0.09 -1.82 -1.12; Si 2.25 0.00 -0.17; Si -0.67 0.00 2.21; Rh 1.13 -1.76 1.31; Rh 1.13 1.76 1.31; Rh -1.69 1.72 0.67; Rh -1.69 -1.72 0.67; Rh -1.68 0.00 -1.94; Rh 1.10 0.00 -2.48; Si -3.38 0.00 -0.23", "strain energy of the fixed cell, eV": 0.09}}}, "compared": {"Rh-rich": {"lowest of these sites": {"r²SCAN": "Si site", "PBEsol": "Si site", "RPBE": "Si site", "optB86b-vdW": "Si site"}, "each route's highest saddle over the guest on its lowest site, eV": {"as an interstitial": {"r²SCAN": 2.17, "PBEsol": 2.23, "RPBE": 2.09, "optB86b-vdW": 2.1}, "by Rh vacancies": {"r²SCAN": 6.44, "PBEsol": 6.35, "RPBE": 5.89, "optB86b-vdW": 5.92}, "by Si vacancies": {"r²SCAN": 1.7, "PBEsol": 1.91, "RPBE": 1.53, "optB86b-vdW": 1.83}}, "lowest of these routes": {"r²SCAN": "by Si vacancies", "PBEsol": "by Si vacancies", "RPBE": "by Si vacancies", "optB86b-vdW": "by Si vacancies"}}, "Si-rich": {"lowest of these sites": {"r²SCAN": "Rh site", "PBEsol": "Rh site", "RPBE": "Rh site", "optB86b-vdW": "Rh site"}, "each route's highest saddle over the guest on its lowest site, eV": {"as an interstitial": {"r²SCAN": 3.01, "PBEsol": 3.16, "RPBE": 2.86, "optB86b-vdW": 2.94}, "by Rh vacancies": {"r²SCAN": 3.9, "PBEsol": 3.73, "RPBE": 3.5, "optB86b-vdW": 3.63}, "by Si vacancies": {"r²SCAN": 5.93, "PBEsol": 6.37, "RPBE": 5.46, "optB86b-vdW": 5.81}}, "lowest of these routes": {"r²SCAN": "as an interstitial", "PBEsol": "as an interstitial", "RPBE": "as an interstitial", "optB86b-vdW": "as an interstitial"}}}, "notes_on_the_results": {"doubts": ["The route by Rh vacancies has doubts, which its own record lists."]}, "run_times": ["r²SCAN relaxation of the perfect supercell, in our DFT code (96 atoms): 36 s on 16 vCPUs (AMD EPYC).", "r²SCAN single points at the full cutoff, on the fine mesh with a search for lower electronic states, and on the coarse mesh, in our DFT code, 7 runs (96 to 97 atoms): 28 to 69 s each on one H100.", "single points in PBEsol, RPBE, optB86b-vdW, in our DFT code, 4 runs (96 to 97 atoms): 8 to 20 s each on one H100.", "relaxations of a reference crystal or molecule in each functional, in our DFT code, 8 runs (1 to 8 atoms): 6 to 69 s each on 8 vCPUs (AMD EPYC).", "a search for single sites' forms with the learned potential PET-OMat-S 1.0, which only proposes structures, 2 runs (96 atoms): 52 to 61 s each on 4 vCPUs (Intel Xeon).", "r²SCAN relaxations of one site, in our DFT code, 2 runs (96 atoms): 45 to 47 s each on 8 vCPUs (AMD EPYC 9755).", "a search for forms and paths with the learned potential PET-OMat-S 1.0, which only proposes structures (97 atoms): 398 s on 8 vCPUs (AMD EPYC).", "a stretch of the search for the lowest path, which is many r²SCAN relaxations and elastic bands, in our DFT code (97 atoms): 102 s on one H100."]}